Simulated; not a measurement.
{"series": "Exchange of hydroxide, oxide or water for C₂H₂O₄, to give Ge(IV) with n × oxalate, at a net charge of −2", "what_changes": "the number of ligands, n", "about": "These values are gathered from the members' own records, and the series may have further members that aren't given here. A pair of members is compared in the methods that have both. The methods disagree on it if two put it in opposite orders, each by more than any stated margin, and it's otherwise too close to tell if one is within that margin. Signs are counted likewise. A percentage is null where the mean size is within the margin. Agreement between methods doesn't show that they're right.", "quantities": [{"quantity": "log₁₀ K of exchange, with 12 outer waters", "methods_and_checks": ["Single points in def2-TZVPD and SMD water, with any CCSD(T) in a local approximation (DLPNO) and near its basis limit, on B3LYP-D4's structures and vibrations of the lowest forms that a learned potential proposed, at 25 °C. Any CCSD(T) has ωB97M-V's outer waters. All methods share their arrangements, which scatter by about 6 kJ/mol a solute, so small differences between members may be chance. We found too few measured constants of this sort to check it. As a rough guide, this is the check of our binding constants. Against 553 binding constants that were measured, or follow from measured constants, ωB97M-V's values with 12 outer waters were 2.5 powers of ten off on average (50% of their mean size), with a mean error of +1.8."], "members": [{"member": "n = 1", "note": "[Ge(OH)₆]²⁻ + C₂H₂O₄ ⇌ [Ge(C₂O₄)(OH)₄]²⁻ + 2 H₂O.", "ωB97M-V": 16.6, "PBE0-D3(BJ)": 16.6, "r²SCAN-D4": 14.1, "CCSD(T)": 17.5}, {"member": "n = 2", "note": "[Ge(C₂O₄)(OH)₄]²⁻ + C₂H₂O₄ ⇌ [Ge(C₂O₄)₂(OH)₂]²⁻ + 2 H₂O.", "ωB97M-V": 11.5, "PBE0-D3(BJ)": 12.2, "r²SCAN-D4": 10.4, "CCSD(T)": 12.4}, {"member": "n = 3", "note": "[Ge(C₂O₄)₂(OH)₂]²⁻ + C₂H₂O₄ ⇌ [Ge(C₂O₄)₃]²⁻ + 2 H₂O.", "ωB97M-V": 1.8, "PBE0-D3(BJ)": 1.6, "r²SCAN-D4": 0.2}], "agreement": {"margin": 0.5, "all methods": {"on_each_member's_sign": {"agree": 2, "disagree": 0, "too_close_to_tell": 1}, "on_each_pair's_order": {"agree": 3, "disagree": 0}}, "PBE0-D3(BJ) against ωB97M-V": {"on_each_member's_sign": {"agree": 3, "disagree": 0}, "on_each_pair's_order": {"agree": 3, "disagree": 0}, "mean_difference": 0.167, "mean_absolute_difference_as_percent_of_the_mean_size": 3.0, "mean_absolute_difference_in_changes_between_members_as_percent_of_their_mean_size": 6.1}, "r²SCAN-D4 against ωB97M-V": {"on_each_member's_sign": {"agree": 2, "disagree": 0, "too_close_to_tell": 1}, "on_each_pair's_order": {"agree": 3, "disagree": 0}, "mean_difference": -1.73, "mean_absolute_difference_as_percent_of_the_mean_size": 17.4, "mean_absolute_difference_in_changes_between_members_as_percent_of_their_mean_size": 9.5}, "CCSD(T) against ωB97M-V": {"on_each_member's_sign": {"agree": 2, "disagree": 0}, "on_each_pair's_order": {"agree": 1, "disagree": 0}, "mean_difference": 0.9, "mean_absolute_difference_as_percent_of_the_mean_size": 6.4, "mean_absolute_difference_in_changes_between_members_as_percent_of_their_mean_size": 0.0}}}, {"quantity": "log₁₀ K of exchange, with no outer waters", "methods_and_checks": ["Single points in def2-TZVPD and SMD water, with any CCSD(T) in a local approximation (DLPNO) and near its basis limit, on B3LYP-D4's structures and vibrations of the lowest forms that a learned potential proposed, at 25 °C. Each species' form was chosen by ωB97M-V, allowing for outer waters, and so needn't be its lowest without them, or in another method. We found too few measured constants of this sort to check it. As a rough guide, this is the check of our binding constants. Against 553 binding constants that were measured, or follow from measured constants, ωB97M-V's values with no outer waters were 9.3 powers of ten off on average (185% of their mean size), with a mean error of +9.3."], "members": [{"member": "n = 1", "note": "[Ge(OH)₆]²⁻ + C₂H₂O₄ ⇌ [Ge(C₂O₄)(OH)₄]²⁻ + 2 H₂O.", "ωB97M-V": 26.2, "PBE0-D3(BJ)": 26.6, "r²SCAN-D4": 25.8, "LC-ωPBE-D3(BJ)": 27.3, "CCSD(T)": 27.1}, {"member": "n = 2", "note": "[Ge(C₂O₄)(OH)₄]²⁻ + C₂H₂O₄ ⇌ [Ge(C₂O₄)₂(OH)₂]²⁻ + 2 H₂O.", "ωB97M-V": 17.0, "PBE0-D3(BJ)": 17.5, "r²SCAN-D4": 16.7, "LC-ωPBE-D3(BJ)": 18.1, "CCSD(T)": 17.8}, {"member": "n = 3", "note": "[Ge(C₂O₄)₂(OH)₂]²⁻ + C₂H₂O₄ ⇌ [Ge(C₂O₄)₃]²⁻ + 2 H₂O.", "ωB97M-V": 8.6, "PBE0-D3(BJ)": 8.9, "r²SCAN-D4": 8.3, "LC-ωPBE-D3(BJ)": 9.5}], "agreement": {"margin": 0.5, "all methods": {"on_each_member's_sign": {"agree": 3, "disagree": 0}, "on_each_pair's_order": {"agree": 3, "disagree": 0}}, "PBE0-D3(BJ) against ωB97M-V": {"on_each_member's_sign": {"agree": 3, "disagree": 0}, "on_each_pair's_order": {"agree": 3, "disagree": 0}, "mean_difference": 0.4, "mean_absolute_difference_as_percent_of_the_mean_size": 2.3, "mean_absolute_difference_in_changes_between_members_as_percent_of_their_mean_size": 1.1}, "r²SCAN-D4 against ωB97M-V": {"on_each_member's_sign": {"agree": 3, "disagree": 0}, "on_each_pair's_order": {"agree": 3, "disagree": 0}, "mean_difference": -0.333, "mean_absolute_difference_as_percent_of_the_mean_size": 1.9, "mean_absolute_difference_in_changes_between_members_as_percent_of_their_mean_size": 0.6}, "LC-ωPBE-D3(BJ) against ωB97M-V": {"on_each_member's_sign": {"agree": 3, "disagree": 0}, "on_each_pair's_order": {"agree": 3, "disagree": 0}, "mean_difference": 1.03, "mean_absolute_difference_as_percent_of_the_mean_size": 6.0, "mean_absolute_difference_in_changes_between_members_as_percent_of_their_mean_size": 1.1}, "CCSD(T) against ωB97M-V": {"on_each_member's_sign": {"agree": 2, "disagree": 0}, "on_each_pair's_order": {"agree": 1, "disagree": 0}, "mean_difference": 0.85, "mean_absolute_difference_as_percent_of_the_mean_size": 3.9, "mean_absolute_difference_in_changes_between_members_as_percent_of_their_mean_size": 1.1}}}, {"quantity": "the product's shortest bond from the centre to that ligand, in Å", "methods_and_checks": ["B3LYP-D4 in C-PCM water, with no outer waters. Each species' form was chosen by ωB97M-V, allowing for outer waters, and so needn't be its lowest without them, or in another method."], "members": [{"member": "n = 1", "note": "In [Ge(C₂O₄)(OH)₄]²⁻.", "B3LYP-D4": 2.044}, {"member": "n = 2", "note": "In [Ge(C₂O₄)₂(OH)₂]²⁻.", "B3LYP-D4": 1.949}, {"member": "n = 3", "note": "In [Ge(C₂O₄)₃]²⁻.", "B3LYP-D4": 1.905}]}]}